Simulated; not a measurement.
{"formula": "Ca11Al14O32", "space_group": "C2", "property": "surface energy and band edges", "of": {"face": "(2 0 -1)", "terminations": ["O, with CaAl at 0.39 Å beneath it as cut", "O, with Ca2AlO2 at 0.47 Å beneath it as cut"]}, "method": {"name": "r²SCAN on a slab", "program": "dft"}, "notes": ["The cut parts a slightly buckled plane of atoms, and a face that ends in the whole plane can have very different values.", "The cut breaks 6.9 Ca–O (2.35 to 2.46 Å) and 3.9 Al–O (1.72 to 1.77 Å) bonds per nm², for the two new faces together.", "The slab's two sides differ, so its energy and stress are their means, and any pair of numbers is in the order of the terminations.", "The slab is bare and stoichiometric. A learned potential (PET-OMat) chose its cut.", "The remaining notes are on the crystal's structure and ground state.", "The gap in r²SCAN is typically 20 to 30% too narrow, by our tests."], "caution": "Some of these results are doubtful; see the notes after them.", "values": {"mean_surface_energy_J_per_m2": null, "ionisation_energy_eV": null, "electron_affinity_eV": null}, "structure": {"cell": {"a": 16.972, "b": 11.986, "c": 11.945, "beta": 134.74}, "sites": [["Ca", "2a", 0, 0, 0], ["Ca", "2a", 0, 0.4742, 0], ["Ca", "2b", 0, 0.7275, 0.5], ["Ca", "4c", 0.1124, 0.8637, 0.8609], ["Ca", "4c", 0.1338, 0.3558, 0.3882], ["Ca", "4c", 0.2477, 0.1111, 0.6321], ["Ca", "4c", 0.2499, 0.6098, 0.8871], ["Al", "2a", 0, 0.7359, 0], ["Al", "2b", 0, 0.9886, 0.5], ["Al", "4c", 0.017, 0.5936, 0.2498], ["Al", "4c", 0.0176, 0.1269, 0.2868], ["Al", "4c", 0.1255, 0.3592, 0.8735], ["Al", "4c", 0.2263, 0.8772, 0.2124], ["Al", "4c", 0.2325, 0.8434, 0.7496], ["Al", "4c", 0.2492, 0.6098, 0.6251], ["O", "4c", 0.0325, 0.2602, 0.7382], ["O", "4c", 0.0434, 0.4652, 0.8492], ["O", "4c", 0.0556, 0.6449, 0.1548], ["O", "4c", 0.0622, 0.0582, 0.4525], ["O", "4c", 0.0644, 0.6787, 0.748], ["O", "4c", 0.0683, 0.0458, 0.8844], ["O", "4c", 0.0948, 0.8274, 0.034], ["O", "4c", 0.1008, 0.8968, 0.6555], ["O", "4c", 0.1475, 0.5534, 0.436], ["O", "4c", 0.1497, 0.1633, 0.3613], ["O", "4c", 0.1805, 0.4235, 0.2456], ["O", "4c", 0.1918, 0.0145, 0.2232], ["O", "4c", 0.1926, 0.7106, 0.6571], ["O", "4c", 0.2148, 0.4128, 0.8607], ["O", "4c", 0.2174, 0.3052, 0.0659], ["O", "4c", 0.2189, 0.2957, 0.6302]], "relaxed_in": "r²SCAN", "starting_structure": "a calculated one from the Materials Project", "slab": {"atoms": 171, "thickness_A": 25.5, "surface_cell": {"a": 10.39, "b": 10.39, "gamma": 109.5}}}, "ground_state": {"method": "r²SCAN", "program": "dft", "energy_above_hull_meV_per_atom": 14, "magnetic_order": "none"}, "notes_on_the_results": {"notes": ["As cut, the slab has an electric field inside, from a polar cut or from charge that passes between its sides, and it wasn't relaxed. Another termination of this face needn't have one. Such a field tilts a slab's levels, and makes its energy depend on its thickness. So its figures are unreliable, and none is given as a value."], "on_the_method": {"known_error": "None applies, since it gives no value."}}, "run_times": {"this_property": ["The learned potential PET-OMat, first guess at the structure, which DFT may not use (57 atoms): 12 s on 4 vCPUs (Intel Xeon).", "The learned potential PET-OMat, screening and relaxations of candidate slabs, 7 runs: from 2.3 min (at most 128 atoms, 1 face) to 16 min (at most 200 atoms, 6 faces) on 16 vCPUs, summing to 48 min.", "r²SCAN single point, 29 runs: from 11 s (57 atoms, 12 k-points) to 15 min (171 atoms, 36 k-points, cell with vacuum) on 16 vCPUs (AMD EPYC), summing to 2.2 h.", "r²SCAN single point (57 atoms, 12 k-points): 14 s on 16 vCPUs (AMD EPYC).", "r²SCAN single point (57 atoms, 16 k-points): 65 s on 4 vCPUs (Intel Xeon 6975P-C).", "r²SCAN relaxation in a fixed cell, 4 runs (cell with vacuum): from 68 s (114 atoms, 4 k-points, 7 steps) to 6.2 min (171 atoms, 9 k-points, 7 steps) on 16 vCPUs (AMD EPYC), summing to 12 min.", "r²SCAN single point with band energies, 3 runs: from 11 s (57 atoms, 2×2×2 k-mesh, bands at 1 k-point) to 6.5 min (171 atoms, 9 k-points, bands at 14 k-points, cell with vacuum) on 16 vCPUs (AMD EPYC), summing to 10 min.", "HSE06 single point (57 atoms, 2×2×2 k-mesh): 27 s on 32 vCPUs (Intel Xeon).", "HSE06 single point (114 atoms, 4 k-points, cell with vacuum): 3.4 min on 16 vCPUs (AMD EPYC).", "Together these used 55 vCPU-hours.", "These runs were for 7 cuts of its faces together."]}}